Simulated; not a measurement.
{"material": "amorphous Ti₅₄Nb₄₀Hf₆ oxide", "nominal_atomic_percent": {"Hf": 1.88, "Nb": 12.5, "O": 68.75, "Ti": 16.88}, "how_its_cells_were_made": "The learned potential PET-MAD-S 1.6 cooled 6 melts of about 99 atoms (starting temperature 3300 to 4100 K) at 72 to 89 K/ps, with its pressure corrected to DFT's, to 45% of their starting temperature, and then to 300 K in a few ps. VASP, in r²SCAN+rVV10 without spin, then relaxed each glass's atoms and volume at 0 K. Springs kept the hot anions from pairing. So fast a quench leaves more disorder than a real glass has, and the composition may really crystallise or unmix.", "cells": 6, "density": {"method": "The volume that VASP's r²SCAN+rVV10 gave after the learned potential's quench.", "known_error": "It was 4% from the measured density (root mean square) in 45 oxide glasses and dense films.", "g_per_cm3": 4.55}, "thermal_conductivity": {"method": "Calculated by the harmonic theory of Allen and Feldman, in r²SCAN+rVV10 without spin, by our plane-wave PAW DFT code. That relaxed each cell's atoms again at its volume, to 0.003 eV/Å, and found its force constants by perturbation theory, at 500 eV and Γ. They were interpolated to 4×4×4 wavevectors, with the long-ranged forces of the Born charges. A mode's diffusivity sums its couplings to the others by the heat flux, and we gave that sum's delta function a Gaussian's standard deviation of 1.1 to 1.2 meV, which is four spacings of the lower half of the modes. The modes have Bose–Einstein statistics, and the structure is frozen at every temperature. Anharmonicity, the long free paths of sound waves, any electrons' heat and a film's interfaces are left out.", "known_error": "It usually reads low, and it failed its check on films. For about 55 bulk oxide glasses at room temperature, it gave a median 0.8 of the measured value, and 0.65 to 1.1 for eight in ten. About a quarter of those were measured as diffusivities, which we multiplied by our own heat capacities. For 19 oxide and nitride films the median was 0.8 too, but that range was 0.5 to 1.6, and it predicted the changes between one laboratory's films no better than assuming none. In–Zn and In–Ga–Zn oxides read 0.45 to 0.75, and no oxide of Hf or Zr could be checked. Other temperatures are nearly unchecked, and the cold values can be much lower still, as Si₃N₄'s was at 100 K.", "numerical_tests": "In tests on three to fourteen oxide cells each, other k-points, a higher cutoff or HSE06 moved the value at 300 K by under 2%. Twice the atoms moved Al₂O₃'s by 2%, and SiO₂'s by −1 ± 8%. VASP's force constants, with our own sum, agreed within 3% in two cells.", "cautions": ["Some of these results are doubtful; see the notes after them."], "at_300_k_w_per_m_k": 0.988, "its_standard_error_over_the_cells": 0.02, "by_cell_at_300_k_w_per_m_k": {"1": 1.02, "2": 0.995, "3": 0.967, "4": 0.98, "5": 1.03, "6": 0.933}, "thermal_diffusivity_at_300_k_mm2_per_s": 0.405, "by_temperature_w_per_m_k": {"100 K": 0.469, "150 K": 0.667, "200 K": 0.811, "250 K": 0.914, "300 K": 0.988, "400 K": 1.08, "500 K": 1.14, "600 K": 1.17}, "notes_on_the_results": {"cautions": ["In cell 1, the Bragg reflections are near or over our limit for a glass, so there may be some crystalline order.", "In cells 2 and 5, some interpolated modes away from Γ are imaginary, and are left out.", "In cell 2, halving or doubling the Gaussian changes the value at 300 K by 10%.", "In cell 2, halving or doubling the Gaussian changes the value at 100 K by 20%."]}}, "minimum_thermal_conductivity": {"method": "Cahill and Pohl's formula, for comparison, with the speeds of sound from Voigt's averages of VASP's r²SCAN+rVV10 elastic constants. For those a learned potential proposed how the ions follow a strain.", "known_error": "For about 75 oxides and nitrides, the value at 300 K was a median 1.0 times the measured one, and 0.7 to 1.6 for eight in ten. Such cells' Young's moduli average about a fifth under the measured ones, so the speeds are probably a tenth low.", "longitudinal_and_transverse_speeds_km_per_s": [5.53, 2.99], "at_300_k_w_per_m_k": 1.0, "at_high_temperature_w_per_m_k": 1.2}, "thermodynamics": {"method": "Our harmonic sums over the same r²SCAN+rVV10 modes of our DFT code, at constant volume.", "known_error": "They weren't checked against measurements. They leave out anharmonicity, expansion, the glass transition and the configurational entropy.", "heat_capacity_j_per_g_k": {"100 K": 0.204, "150 K": 0.321, "200 K": 0.414, "250 K": 0.485, "300 K": 0.537, "400 K": 0.605, "500 K": 0.645, "600 K": 0.669}, "vibrational_entropy_at_300_k_j_per_k_and_mole_of_atoms": 18.1, "zero_point_energy_mev_per_atom": 73.3}, "vibrations": {"method": "Our sums over the same harmonic r²SCAN+rVV10 modes and Allen–Feldman diffusivities of our DFT code, with the cells pooled. A participation ratio is 1 where all atoms share a mode's energy equally.", "known_error": "They weren't checked against measurements. In four cells of various glasses, VASP's wavenumbers agreed within about 5 cm⁻¹ (root mean square). So small a cell describes the lowest band poorly, and overstates a localised mode's participation ratio.", "columns": ["per cent of the modes", "their mean diffusivity in mm²/s", "per cent of the conductivity at 300 K", "their mean participation ratio at Γ", "per cent of the infrared intensity at Γ, by the Born charges of every cell"], "by_wavenumber_per_cm": {"0 to 50": [1.3, 1.235, 5.5, 0.2, 0.1], "50 to 100": [5.3, 0.627, 11.2, 0.3, 0.9], "100 to 150": [7.7, 0.511, 12.9, 0.38, 1.9], "150 to 200": [8.4, 0.463, 12.4, 0.44, 3.2], "200 to 250": [9.0, 0.421, 11.6, 0.45, 5.7], "250 to 300": [8.6, 0.387, 9.7, 0.45, 7.6], "300 to 350": [8.2, 0.358, 8.1, 0.45, 8.8], "350 to 400": [7.2, 0.335, 6.3, 0.43, 8.7], "400 to 450": [7.1, 0.316, 5.4, 0.41, 10.8], "450 to 500": [6.8, 0.284, 4.3, 0.38, 8.7], "500 to 550": [5.8, 0.265, 3.1, 0.36, 10.3], "550 to 600": [5.2, 0.266, 2.6, 0.3, 10.0], "600 to 650": [4.9, 0.257, 2.1, 0.3, 8.3], "650 to 700": [3.5, 0.211, 1.1, 0.26, 5.5], "700 to 750": [1.9, 0.229, 0.6, 0.25, 2.0], "750 to 800": [2.4, 0.372, 1.0, 0.28, 2.0], "800 to 850": [2.5, 0.368, 1.0, 0.25, 2.4], "850 to 900": [2.1, 0.364, 0.7, 0.22, 1.8], "900 to 950": [1.6, 0.222, 0.3, 0.11, 1.0], "950 to 1000": [0.6, 0.192, 0.1, 0.09, 0.4]}}, "dielectric_response": {"method": "Perturbation theory in r²SCAN+rVV10 by our DFT code, on a shifted 2×2×2 mesh, with the ions' part from the harmonic modes at Γ. One soft mode can dominate that part in a cell, so these are medians over every cell.", "known_error": "These weren't themselves checked against measurements. In 356 oxide cells both constants were a median 2% above those of a method in VASP, whose static constant erred by about 25% against measured oxides. That one was 1.6 to 1.8 times too high for five of nine films with much La or Zr, and only 0.4 to 0.6 of the four highest measured constants, those of Nb₂O₅, SrTa₂O₆, LaLuO₃ and a bismuth borate.", "electronic_dielectric_constant": 5.23, "static_dielectric_constant": 28.5, "mean_born_charges_e": {"Hf": 5.7, "Nb": 6.39, "O": -2.62, "Ti": 5.33}}, "run_times": ["r²SCAN+rVV10 relaxation, perturbation theory with a field and Allen–Feldman sums in our DFT code, 6 runs (96 to 103 atoms): 488 to 721 s each on 16 vCPUs (AMD EPYC)."]}